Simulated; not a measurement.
{"formula": "Zr3PN", "space_group": "Cmcm", "property": "Bader charges", "method": {"name": "r²SCAN, with Bader's analysis of the density", "program": "our DFT code", "known_error": "In our tests on over 100 crystals, our DFT code's and VASP's mean charges of an element differed by 0.01 e in the median, and by about 0.3 e at most, in perchlorates, where our DFT code's match a calculation with all the electrons."}, "notes": ["Sites are numbered by element in the order of the structure's list, and are given only where an element's atoms differ by 0.05 e or more.", "A Bader charge is not an oxidation state: in a salt it's usually smaller, and in an alloy it also counts how the atoms share the space.", "Our own script averages the atoms' charges, and gives any maximum of the density on a bond between two like atoms of a non-metal or metalloid to those atoms.", "Electrons between the atoms, as in an electride, count as an atom's unless the density has a maximum there."], "structure": {"cell": {"a": 3.452, "b": 11.055, "c": 8.421}, "sites": [["Zr", "4c", 0, 0.0639, 0.25], ["Zr", "8f", 0, 0.3654, 0.0574], ["P", "4c", 0, 0.7445, 0.25], ["N", "4a", 0, 0, 0]], "relaxed_in": "r²SCAN", "starting_structure": "a calculated one from the Alexandria database"}, "values": {"mean_charges_e": {"Zr": 1.31, "P": -2.01, "N": -1.93}, "charges_of_unlike_sites_e": {"Zr1": 1.45, "Zr2": 1.24}, "mean_basin_volumes_Å3": {"Zr": 15.1, "P": 22.4, "N": 12.5}}, "ground_state": {"method": "r²SCAN", "program": "our DFT code", "energy_above_hull_meV_per_atom": 0, "magnetic_order": "none"}, "run_times": {"this_property": ["Our DFT code, r²SCAN single point with Bader charges (10 atoms, 576 k-points): 29 s on 4 vCPUs (AMD EPYC)."]}}